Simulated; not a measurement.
{"formula": "C18H14N4O6Zn", "space_group": "P-1", "property": "band gap under pressure", "method": {"name": "r²SCAN+rVV10, from cells of slightly less and more volume with the shape and atoms relaxed, at 0 K", "program": "dft", "known_error": "In our tests of r²SCAN on nine mostly stiff crystals without moments, the gap's dE/d ln V was on average 1.0 eV from the measured one and its dE/dP 7 meV per GPa, though a soft crystal's error per GPa can be many times that."}, "notes": ["Its molecules, chains or layers are only weakly bound to one another, so the modulus, and any slope per GPa, is rough."], "caution": "Some of these results are doubtful; see the notes after them.", "values": {"gap_slope_with_pressure_meV_per_GPa": -25.5, "gap_slope_with_log_volume_eV": 0.42, "least_direct_gap_slope_with_log_volume_eV": 0.65, "hydrostatic_bulk_modulus_GPa": 16.4}, "structure": {"cell": {"a": 7.155, "b": 7.724, "c": 8.299, "alpha": 64.26, "beta": 74.46, "gamma": 83.91}, "sites": [["Zn", "1a", 0, 0, 0], ["C", "2i", 0.1062, 0.1379, 0.581], ["C", "2i", 0.1712, 0.3664, 0.8608], ["C", "2i", 0.1712, 0.3439, 0.6944], ["C", "2i", 0.1786, 0.2711, 0.3988], ["C", "2i", 0.2437, 0.4881, 0.5163], ["C", "2i", 0.2469, 0.5429, 0.8345], ["C", "2i", 0.2453, 0.4469, 0.3666], ["C", "2i", 0.3154, 0.6842, 0.6616], ["C", "2i", 0.3156, 0.6639, 0.4999], ["O", "2i", 0.1074, 0.2325, 0.0182], ["O", "2i", 0.2835, 0.8644, 0.0035], ["O", "2i", 0.4556, 0.9526, 0.3145], ["N", "2i", 0.1016, 0.1746, 0.7234], ["N", "2i", 0.3851, 0.8016, 0.3281], ["H", "2i", 0.051, -0.0022, 0.6144], ["H", "2i", 0.1812, 0.2364, 0.2848], ["H", "2i", 0.247, 0.5642, 0.9551], ["H", "2i", 0.301, 0.5523, 0.2267], ["H", "2i", 0.3297, 0.8445, 0.1122], ["H", "2i", 0.3745, 0.817, 0.6433], ["H", "2i", 0.3895, 0.9307, 0.8928]], "relaxed_in": "r²SCAN+rVV10", "starting_structure": "a measured one from the Crystallography Open Database"}, "ground_state": {"method": "r²SCAN+rVV10", "program": "dft", "energy_above_hull_meV_per_atom": 294, "band_gap_eV": 1.46, "magnetic_order": "none"}, "notes_on_the_results": {"notes": ["With 2% less and more volume (steps of 0.02 in ln V), and the shape and atoms relaxed, the pressure changes by +0.36 and −0.30 GPa, which is a bulk modulus of 16.4 GPa. Each 1% of volume changes a by 0.60%, b by 0.11% and c by 0.35%, and the angles too.", "The r²SCAN+rVV10 gap changes by −8 meV when squeezed and by +9 meV when stretched, so dE/d ln V is 0.42 eV and dE/dP is −25.5 meV per GPa.", "The least direct gap changes by −13 meV when squeezed and by +13 meV when stretched, so its dE/d ln V is 0.65 eV and its dE/dP is −39.6 meV per GPa.", "Its elastic constants didn't settle whether the structure is mechanically stable, and these results are for it with its symmetry kept.", "A slope of under 1 eV in the volume is within the method's error, so even its sign is unsure.", "The remaining notes are on the crystal's structure and ground state.", "Its volume ends 6% smaller than in the measured structure from which it began. The calculation leaves out thermal and zero-point expansion.", "In our tests on crystals of molecules, so narrow a gap in r²SCAN+rVV10 was typically 25 to 40% narrower than HSE06's, which may itself be too narrow."]}, "run_times": {"this_property": ["r²SCAN+rVV10 relaxation in a fixed cell, 11 runs (43 atoms, 112 k-points): from 20 s (5 steps) to 2.3 min (10 steps) on 16 vCPUs, summing to 15 min.", "r²SCAN+rVV10 single point with band energies, 3 runs (43 atoms, 36 k-points, bands at 78 k-points): 7 to 22 s each on 16 vCPUs, summing to 49 s.", "Together these used 4.1 vCPU-hours."]}}